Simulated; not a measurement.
{"formula": "CaAgBi", "space_group": "P6_3mc", "property": "point defect", "of": {"defect": "O on Bi's site"}, "method": {"name": "r²SCAN+rVV10 supercell at one k-point, searched from several starting structures in PBEsol, corrected for its size, and set against HSE06's band edges", "program": "VASP 6.6.1, with our DFT code for the band edges and the permittivity, and pydefect 0.10.1 for the correction", "known_error": "Twenty donors' levels were 0.15 eV from measured ones on average, but the seven deeper than 0.1 eV were 0.4 off and the worst 1.4; formation energies were 0.5 eV off for Schottky and Frenkel pairs, nearly all in halides, and a like calculation of neutral oxygen vacancies was 0.8 eV off; those tests had no host whose gap r²SCAN closes."}, "notes": ["O₂ is taken as no richer than at 1000 K and 1 bar, and all else is at 0 K."], "caution": "Some of these results are doubtful; see the notes after them.", "structure": {"cell": {"a": 4.826, "c": 7.761}, "sites": [["Ca", "2a", 0, 0, 0], ["Ag", "2b", "1/3", "2/3", 0.1828], ["Bi", "2b", "1/3", "2/3", 0.7842]], "relaxed_in": "r²SCAN+rVV10", "starting_structure": "a calculated one from the Materials Project"}, "values": {"host_band_gap_eV": 0.13, "stable_charges": [0, -1, -3], "further_charges_may_be_stable": true, "transition_levels": [{"charges": "0/-1", "above_valence_band_eV": 0.0, "below_conduction_band_eV": 0.12, "kind": "shallow acceptor"}, {"charges": "-1/-3", "above_valence_band_eV": 0.05, "below_conduction_band_eV": 0.07}], "formation_energy_with_fermi_level_at_valence_band_top_eV": {"0": 2.84, "-1": 2.84, "-3": 2.95}, "formation_energy_with_fermi_level_in_mid_gap_eV": 2.76, "growth_for_these_energies": {"favours_the_defect": "most", "chemical_potentials_from_elements_at_0_K_eV": {"O": -4.73, "Bi": -0.12}, "in_equilibrium_with": ["elemental Ag", "solid CaO from the Materials Project"]}}, "ground_state": {"method": "r²SCAN+rVV10", "program": "our DFT code", "energy_above_hull_meV_per_atom": 0, "magnetic_order": "none"}, "notes_on_the_results": {"notes": ["Charges from +1 to −3 were calculated, in a supercell of 48 atoms whose images lie 9.7 Å apart. There, at one mean-value k-point, away from Γ, VASP relaxed 21 defect structures with PBEsol, and then, with r²SCAN+rVV10, the best at each charge that the defect held. A relaxation stops, often at its first step in the second functional, once it is predicted to gain under 4 meV more in the first or 8 meV in the second, and that gain is counted. One that runs out of steps may have up to 50 meV left. The size correction (after Kumagai and Oba) uses a static permittivity of 27 to 34 by axis, from our DFT code's perturbation theory with r²SCAN. That functional gives this crystal a direct gap of only 0.12 eV, so the permittivity is a rough one, from a coarse k-mesh that avoids the points of high symmetry.", "Aligned by the mean electrostatic potential, HSE06's valence-band top lies 0.10 eV below r²SCAN+rVV10's, and its conduction-band bottom 0.06 eV below r²SCAN+rVV10's, whose gap is 0.09 eV with the supercell's settings. Spin–orbit coupling is left out, and may narrow that gap by up to about 1 eV. Unless it is said below, a deep level stays put while those edges move, so its depth changes by that edge's shift.", "The level (0/−1) is shallow: no deeper state of its hole was found by a search that began in PBEsol, and a hydrogen-like model with a calculated band mass of 0.26 free-electron masses binds it by under 0.01 eV. The level (−1/−3) takes more than one electron at once, but there the charge −2 lies 0.02 eV higher by a hydrogen-like estimate, so near that a negative U isn't shown.", "At a charge of −1, it has 3 Ca at 2.14 Å and 1 Ag at 2.50 Å, where Bi had 4 Ag at 2.90 to 3.09 Å and 6 Ca at 3.25 to 3.55 Å (of which 3 Ca are now 4.66 Å away and 3 Ag are now 3.59 Å away), and lies 1.5 Å off the site, and one Ag atom has moved 0.9 Å away from the defect's site. At a charge of −3, it has 3 Ca at 2.17 Å and 1 Ag at 2.35 Å, where Bi had 4 Ag at 2.90 to 3.09 Å and 6 Ca at 3.25 to 3.55 Å (of which 3 Ca are now 4.67 to 4.74 Å away and 3 Ag are now 3.43 to 3.46 Å away), and lies 2.1 Å off the site, and one Ag atom has moved 2.8 Å towards the defect's site.", "That near the conduction-band bottom, and at so high a charge, (−1/−3) may not lie in the gap at all, given the error of the correction for the cell's size.", "With the Fermi level at the valence-band top, the formation energy is 4.40 eV at a charge of +1. By these runs that charge is never stable, and in a larger cell the defect may not keep it.", "At a charge of −3 it has moved so far that it is really an interstitial beside a vacancy. With so narrow a gap in r²SCAN the bands are far from parabolic, so the band mass is rough, and so is a shallow level's depth. Only the nearest neighbours are listed, so longer bonds may be left out.", "The remaining notes are on the crystal's structure and ground state.", "In r²SCAN+rVV10, a gap as narrow as this crystal's is often half the real one, or less.", "Spin–orbit coupling takes the ground state's density of states at the Fermi level from 0.00 to 0.04 per eV per atom."]}, "run_times": {"this_property": ["Our DFT code, r²SCAN single point, 2 runs (6 atoms): 6 s (75 k-points) and 9 s (320 k-points) on 4 vCPUs (AMD EPYC).", "Our DFT code, r²SCAN single point with band energies, 6 runs (6 atoms): from 9 s (196 k-points, bands at 3 k-points) to 20 s (196 k-points, bands at 88 k-points) on 4 vCPUs (AMD EPYC), summing to 73 s.", "Our DFT code, HSE06 single point with band energies, 4 runs (6 atoms, 144 k-points): from 43 s (bands at 2 k-points) to 2.6 min (bands at 13 k-points) on 16 vCPUs (AMD EPYC), summing to 8.4 min.", "Our DFT code, r²SCAN DFPT permittivity and Born charges with their ground state (6 atoms, 75 k-points): 3.6 min on 4 vCPUs (AMD EPYC).", "Our DFT code, r²SCAN DFPT Γ-point phonons with their ground state (6 atoms, 75 k-points): 12 min on 4 vCPUs (AMD EPYC).", "pydefect, finite-size charge corrections, 23 runs: 2 to 4 s each on 4 vCPUs (AMD EPYC), summing to 63 s.", "Its runs, timed or not, include those on the perfect crystal, and any on an element, but not those behind its hull of competing phases."]}}